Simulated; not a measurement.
{"formula": "Be2Sn2As3P", "space_group": "C2", "property": "point defect", "of": {"defect": "Sn on Be's site"}, "method": {"name": "HSE06 supercell at one k-point, with the atoms held where r²SCAN left them after a search in PBEsol, and corrected for its size", "program": "VASP 6.6.1, with our DFT code for the band gap and the permittivities, and pydefect 0.10.1 for the correction"}, "notes": ["Charges from +2 to 0 were calculated, in a supercell of 48 atoms whose images lie 10.4 Å apart. There, at one mean-value k-point, away from Γ, VASP relaxed eleven defect structures with PBEsol, and then, with r²SCAN, the best at each charge that the defect held. A relaxation stops, often at its first step in the second functional, once it is predicted to gain under 4 meV more in the first or 8 meV in the second, and that gain is counted. One that runs out of steps may have up to 50 meV left. The size correction (after Kumagai and Oba) uses a static permittivity of 12.8 to 13.1 by axis.", "Only the nearest neighbours are listed, so longer bonds may be left out."], "caution": "Some of these results are doubtful; see the notes after them.", "values": {"host_band_gap_eV": 1.36, "stable_charges": [2, 0], "further_charges_may_be_stable": true, "transition_levels": [{"charges": "+2/0", "above_valence_band_eV": 1.25, "below_conduction_band_eV": 0.11}]}, "structure": {"cell": {"a": 12.473, "b": 5.562, "c": 5.561, "beta": 116.28}, "sites": [["Be", "4c", 0.1214, 0, 0.3804], ["Sn", "4c", 0.1241, 0.4876, 0.87], ["As", "2a", 0, 0.7955, 0], ["As", "4c", 0.2499, 0.7439, 0.6952], ["P", "2b", 0, 0.1954, 0.5]], "relaxed_in": "r²SCAN", "starting_structure": "a calculated one from the Open Quantum Materials Database"}, "ground_state": {"method": "r²SCAN", "program": "our DFT code", "energy_above_hull_meV_per_atom": 3, "magnetic_order": "none"}, "notes_on_the_results": {"notes": ["VASP then ran HSE06 on two of the defect's structures and on the perfect cell, with the atoms held. Those are the states that were stable in r²SCAN or might become so, and the hybrid hasn't tested any other charge. The valence-band top is the perfect cell's highest level, moved by r²SCAN's step from its k-point to the true top, and the gap of 1.4 eV is HSE06's by our DFT code. These values leave out spin–orbit coupling, which narrows the ground state's gap by 0.09 eV.", "As the Fermi level rises through the gap, the defect's charge goes from +2 to 0. (+2/0) lies 1.25 eV above the valence-band top and 0.11 eV below the conduction-band bottom. It takes more than one electron at once, but there the charge +1 lies 0.01 eV higher by a hydrogen-like estimate, so near that a negative U isn't shown. No negative state was found to be stable in the gap.", "Counting from the valence-band top, the study from r²SCAN's energies, in the same gap, has (+2/0) at 1.19 eV.", "At a charge of +2, it has 1 P at 2.48 Å and 3 As at 2.56 Å, where Be had 1 P at 2.19 Å and 3 As at 2.28 Å. At a charge of 0, it has 1 P at 2.53 Å, 3 As at 2.62 to 2.95 Å and 1 Sn at 3.07 Å, where Be had 1 P at 2.19 Å and 3 As at 2.28 Å, and lies 0.8 Å off the site.", "No run was made at a negative charge, since the search stops where PBEsol shows no level of the defect's own for more electrons, so such a state isn't ruled out.", "The remaining notes are on the crystal's structure and ground state.", "At its size, the gap in r²SCAN is typically 20 to 40% too narrow, by our tests, and can be under half the real one."], "on_the_method": {"known_error": "This sort of defect wasn't checked systematically, but donors' levels deeper than 0.1 eV were 0.3 eV from measured ones on average, and anion vacancies' 0.5 eV."}}, "run_times": {"this_property": ["Our DFT code, r²SCAN single point (8 atoms, 48 k-points): 5 s on 4 vCPUs (AMD EPYC 9R45).", "Our DFT code, HSE06 single point with band energies (8 atoms, 5×5×5 k-mesh, bands at 3 k-points): 2.9 min on 16 vCPUs (AMD EPYC).", "Our DFT code, r²SCAN single point with band energies (8 atoms, 135 k-points, bands at 4 k-points): 10 s on 4 vCPUs (Intel Xeon 6975P-C).", "Our DFT code, r²SCAN DFPT Γ-point phonons, permittivity and Born charges with their ground state (8 atoms, 128 k-points, 432-point k-mesh for the density and further k-points of its own for the field's response): 55 s on 16 vCPUs (AMD EPYC).", "pydefect, finite-size charge corrections, 8 runs: 2 to 3 s each on 4 vCPUs (AMD EPYC), summing to 17 s.", "Its runs, timed or not, include those on the perfect crystal, and the semilocal search for the defect's structures."]}}